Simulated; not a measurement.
{"formula": "Rb2NaAlO3", "space_group": "C2/m", "property": "spin–orbit splittings at the band edges", "method": {"name": "r²SCAN with spin–orbit coupling", "program": "dft", "known_error": "In our tests on 11 semiconductors with no atom heavier than tellurium, r²SCAN's split-off energies were typically 5% under the measured ones (in Carrier and Wei, arXiv:cond-mat/0403409), while its gaps are usually too narrow, and its spin splittings have had only one test against measurement (Sakano et al., arXiv:1205.3005)."}, "notes": ["The bands, and so the gap, were made self-consistent with spin–orbit coupling, with no atom moved.", "The crystal has an inversion, which with time reversal keeps every level twofold, so no band's spins are split.", "Coordinates of k are in the reciprocal axes of the conventional cell.", "The remaining notes are on the crystal's structure and ground state.", "The gap in r²SCAN is typically 20 to 30% too narrow, by our tests."], "values": {"r²SCAN_gap_without_the_coupling_eV": 3.35, "r²SCAN_gap_with_the_coupling_eV": 3.36, "valence_top_at": "near k = (0.39, 0, 0.03)", "conduction_bottom_at": "Γ", "valence_spin_splitting_meV": 0, "valence_spin_splitting_coefficient_α_eV_Å": 0, "conduction_spin_splitting_meV": 0, "conduction_spin_splitting_coefficient_α_eV_Å": 0}, "structure": {"cell": {"a": 6.541, "b": 11.705, "c": 6.456, "beta": 102.48}, "sites": [["Rb", "4g", 0, 0.1937, 0], ["Rb", "4h", 0, 0.2761, 0.5], ["Na", "4i", 0.3817, 0, 0.1343], ["Al", "4i", 0.1661, 0, 0.652], ["O", "4i", 0.1187, 0, 0.3612], ["O", "8j", 0.2027, 0.3806, 0.2227]], "relaxed_in": "r²SCAN", "starting_structure": "a calculated one, made by putting other elements into a structure from the Materials Project or the Crystallography Open Database and relaxing it with the learned potential PET-OMat"}, "ground_state": {"method": "r²SCAN", "program": "dft", "energy_above_hull_meV_per_atom": 31, "magnetic_order": "none"}, "notes_on_the_results": {"notes": ["Without the coupling, neither edge is a threefold level that lies clear of the other bands, so no split-off energy is given."]}, "run_times": {"this_property": ["r²SCAN+SOC single point with band energies (14 atoms, 36 k-points, with a search for the band edges over many further k-points): 13 s on 16 vCPUs (Intel Xeon)."]}}